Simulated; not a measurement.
{"formula": "ZnAuF5", "space_group": "P-1", "property": "Bader charges", "method": {"name": "r²SCAN, with Bader's analysis of the density", "program": "our DFT code", "known_error": "In our tests on over 100 crystals, our DFT code's and VASP's mean charges of an element differed by 0.01 e in the median, and by about 0.3 e at most, in perchlorates, where our DFT code's match a calculation with all the electrons."}, "notes": ["Sites are numbered by element in the order of the structure's list, and are given only where an element's atoms differ by 0.05 e or more.", "A Bader charge is not an oxidation state: in a salt it's usually smaller, and in an alloy it also counts how the atoms share the space.", "Our own script averages the atoms' charges, and gives any maximum of the density on a bond between two like atoms of a non-metal or metalloid to those atoms.", "The values leave out spin–orbit coupling.", "The remaining notes are on the crystal's structure and ground state.", "In our tests on compounds of Rh, Ir, Pd, Pt or Au with oxygen or a halogen, the gap in r²SCAN was typically 30 to 50% narrower than HSE06's, which may itself be too wide."], "values": {"mean_charges_e": {"Zn": 1.57, "Au": 1.57, "F": -0.63}, "charges_of_unlike_sites_e": {"F1": -0.75, "F2": -0.59, "F3": -0.6}, "mean_basin_volumes_Å3": {"Zn": 8.5, "Au": 18.6, "F": 14.0}}, "structure": {"cell": {"a": 3.826, "b": 4.987, "c": 5.479, "alpha": 91.11, "beta": 98.07, "gamma": 109.31}, "sites": [["Zn", "1a", 0, 0, 0], ["Au", "1g", 0, 0.5, 0.5], ["F", "1d", 0.5, 0, 0], ["F", "2i", 0.1414, 0.3699, 0.8165], ["F", "2i", 0.1875, 0.2345, 0.3429]], "relaxed_in": "r²SCAN", "starting_structure": "a calculated one, made by putting other elements into a structure from the Materials Project or the Crystallography Open Database and relaxing it with the learned potential PET-OMat"}, "ground_state": {"method": "r²SCAN", "program": "our DFT code", "energy_above_hull_meV_per_atom": 11, "magnetic_order": "none"}, "run_times": {"this_property": ["Our DFT code, r²SCAN single point with Bader charges (7 atoms, 420 k-points): 22 s on 4 vCPUs (AMD EPYC)."]}}